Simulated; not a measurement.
{"formula": "ScGa(BO3)2", "space_group": "R-3", "property": "infrared spectrum", "method": {"name": "r²SCAN, from the harmonic vibrations at Γ and the Born charges", "program": "dft", "known_error": "In our tests of r²SCAN on 200 measured infrared and Raman lines of 41 crystals, half of the frequencies were within 1.6% and nine in ten within 7%, soft ones worst, but no intensity was compared with a measurement."}, "notes": ["By symmetry, the optical modes are 4Ag + 4Eg, seen in Raman spectra alone; and 5Au + 5Eu, seen in infrared spectra alone.", "Only a few kinds of bond are examined in naming a mode's motion, so it may also stretch others.", "The lines are at their harmonic, transverse frequencies. Stability away from Γ wasn't calculated. Intensities are areas, averaged over directions and for a mole of the formula as it's written. A relative one has the largest as 100, and is null where symmetry forbids the line. Brackets give the direction of the field that is absorbed. Only the main shares of the kinetic energy are given.", "The remaining notes are on the crystal's structure and ground state.", "The gap in r²SCAN is typically 20 to 30% too narrow, by our tests."], "values": {"infrared_active_lines": 10, "strongest_line_cm-1": 1230, "its_intensity_km_per_mol": 5335, "total_intensity_km_per_mol": 9709, "highest_polar_longitudinal_frequency_cm-1": 1399, "lines": [{"frequency_cm-1": 211, "symmetry": "Eu (⊥ c)", "relative_intensity": 7, "raman_active": false, "kinetic_energy": "O 40%, Sc 40%, Ga 18%"}, {"frequency_cm-1": 236, "symmetry": "Au (∥ c)", "relative_intensity": 12, "raman_active": false, "kinetic_energy": "O 51%, Ga 31%"}, {"frequency_cm-1": 261, "symmetry": "Eg", "relative_intensity": null, "raman_active": true, "kinetic_energy": "O 87%", "motion": "shifts BO₃ groups"}, {"frequency_cm-1": 267, "symmetry": "Eu (⊥ c)", "relative_intensity": 6, "raman_active": false, "kinetic_energy": "Ga 40%, O 40%, Sc 20%"}, {"frequency_cm-1": 333, "symmetry": "Au (∥ c)", "relative_intensity": 0, "raman_active": false, "kinetic_energy": "Sc 45%, Ga 38%, O 15%"}, {"frequency_cm-1": 356, "symmetry": "Ag", "relative_intensity": null, "raman_active": true, "kinetic_energy": "O 83%, B 17%", "motion": "shifts BO₃ groups"}, {"frequency_cm-1": 358, "symmetry": "Eu (⊥ c)", "relative_intensity": 30, "raman_active": false, "kinetic_energy": "O 63%, Sc 20%", "motion": "stretches Sc–O and Ga–O"}, {"frequency_cm-1": 395, "symmetry": "Eg", "relative_intensity": null, "raman_active": true, "kinetic_energy": "O 97%", "motion": "turns BO₃ groups"}, {"frequency_cm-1": 415, "symmetry": "Au (∥ c)", "relative_intensity": 6, "raman_active": false, "kinetic_energy": "O 69%, Sc 24%", "motion": "turns BO₃ groups"}, {"frequency_cm-1": 500, "symmetry": "Ag", "relative_intensity": null, "raman_active": true, "kinetic_energy": "O 74%, B 26%", "motion": "turns BO₃ groups"}, {"frequency_cm-1": 653, "symmetry": "Eg", "relative_intensity": null, "raman_active": true, "kinetic_energy": "O 93%", "motion": "bends BO₃ groups"}, {"frequency_cm-1": 666, "symmetry": "Eu (⊥ c)", "relative_intensity": 7, "raman_active": false, "kinetic_energy": "O 91%", "motion": "bends BO₃ groups"}, {"frequency_cm-1": 708, "symmetry": "Au (∥ c)", "relative_intensity": 14, "raman_active": false, "kinetic_energy": "B 77%, O 23%", "motion": "bends BO₃ groups"}, {"frequency_cm-1": 750, "symmetry": "Ag", "relative_intensity": null, "raman_active": true, "kinetic_energy": "B 57%, O 43%", "motion": "bends BO₃ groups"}, {"frequency_cm-1": 937, "symmetry": "Ag", "relative_intensity": null, "raman_active": true, "kinetic_energy": "O 100%", "motion": "stretches B–O symmetrically"}, {"frequency_cm-1": 943, "symmetry": "Au (∥ c)", "relative_intensity": 0, "raman_active": false, "kinetic_energy": "O 100%", "motion": "stretches B–O symmetrically"}, {"frequency_cm-1": 1230, "symmetry": "Eu (⊥ c)", "relative_intensity": 100, "raman_active": false, "kinetic_energy": "B 74%, O 25%", "motion": "stretches B–O antisymmetrically"}, {"frequency_cm-1": 1240, "symmetry": "Eg", "relative_intensity": null, "raman_active": true, "kinetic_energy": "B 76%, O 24%", "motion": "stretches B–O antisymmetrically"}]}, "structure": {"cell": {"a": 4.659, "c": 14.808}, "sites": [["Sc", "3a", 0, 0, 0], ["Ga", "3b", 0, 0, 0.5], ["B", "6c", 0, 0, 0.2442], ["O", "18f", 0.0129, 0.3018, 0.2461]], "relaxed_in": "r²SCAN", "starting_structure": "a calculated one, made by putting other elements into a structure from the Materials Project or the Crystallography Open Database and relaxing it with the learned potential PET-OMat"}, "ground_state": {"method": "r²SCAN", "program": "dft", "energy_above_hull_meV_per_atom": 0, "magnetic_order": "none"}, "notes_on_the_results": {"notes": ["The Born charges, as means over directions and each element's atoms, are 3.99 for Sc, 3.50 for Ga, 2.29 for B and −2.01 for O. A line's dipole needn't follow from the mean Born charges, since their principal values run from 0.97 to 2.95 for B and from −2.67 to −1.20 for O."]}, "run_times": {"this_property": ["r²SCAN DFPT Γ-point phonons, permittivity and Born charges with their ground state (10 atoms, 100 k-points, further k-points of its own for the field's response): 14 s on 16 vCPUs (AMD EPYC)."]}}